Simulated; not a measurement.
{"formula": "C24H16Cu2FeI4N8", "space_group": "P-1", "property": "effective masses", "method": {"name": "r²SCAN+rVV10 without spin–orbit coupling or phonons, as the bare bands' conductivity masses, averaged over each edge's carriers at 300 K", "program": "The DFT code and BoltzTraP2 26.3.1"}, "notes": ["A carrier's mass is the harmonic mean over directions.", "The distance to the next band is the least at one k-point, among the states within 0.1 eV of the edge.", "A density-of-states mass gives the effective density of states at 300 K, and can lie under the conductivity mass where a band isn't parabolic.", "Spin–orbit coupling on its heavy atoms can change the masses markedly.", "Values are capped at 50 mₑ. A heavier mass is only rough, and the interpolation's noise can make it far too light.", "Coordinates of k are in the reciprocal axes of the conventional cell.", "The remaining notes are on the crystal's structure and ground state.", "r²SCAN+rVV10 puts Cu's and Ag's filled d levels too high, so such a compound's gap is typically 0.6 to 1.1 eV too narrow, and can close."], "caution": "Some of these results are doubtful; see the notes after them.", "values": {"electron_mass_mₑ": 2.8, "electron_masses_by_direction_mₑ": {"along c": 1.1, "at 16° from [1−10]": 7.4, "at 20° from [110]": 13}, "electron_mass_within_layers_mₑ": 3.0, "electron_density_of_states_mass_mₑ": 4.4, "effective_density_of_conduction_states_at_300_K_per_cm3": 2.3e+20, "conduction_bottom_at": "zone-boundary point k = (−0.5, 0.5, 0.5)", "distance_to_the_next_conduction_band_eV": 0.11, "hole_mass_mₑ": "over 50", "hole_masses_by_direction_mₑ": {"at 4° from [011]": 36, "at 20° from the normal to the bc plane": "over 50", "at 16° from [1−11]": "over 50"}, "hole_mass_within_layers_mₑ": "over 50", "hole_density_of_states_mass_mₑ": 16, "effective_density_of_valence_states_at_300_K_per_cm3": 1.7e+21, "valence_top_at": "zone-boundary point k = (0, 0.5, −0.5)", "distance_to_the_next_valence_band_eV": 0.18}, "structure": {"cell": {"a": 7.878, "b": 8.448, "c": 10.18, "alpha": 91.17, "beta": 91.51, "gamma": 92.11}, "sites": [["Cu", "2i", 0.487, 0.7226, 0.8223], ["Fe", "1a", 0, 0, 0], ["C", "2i", 0.0186, 0.5608, 0.1961], ["C", "2i", 0.0287, 0.6818, 0.1067], ["C", "2i", 0.0365, 0.4071, 0.6783], ["C", "2i", 0.0592, 0.1355, 0.7405], ["C", "2i", 0.0754, 0.2523, 0.6471], ["C", "2i", 0.2889, 0.8212, 0.8732], ["C", "2i", 0.2935, 0.1823, 0.1465], ["C", "2i", 0.4197, 0.7176, 0.3635], ["C", "2i", 0.4427, 0.3728, 0.8661], ["C", "2i", 0.4363, 0.5596, 0.3291], ["C", "2i", 0.4622, 0.2127, 0.8404], ["C", "2i", 0.4681, 0.8349, 0.2773], ["N", "2i", 0.0096, 0.1681, 0.8633], ["N", "2i", 0.1762, 0.8902, 0.916], ["N", "2i", 0.172, 0.1173, 0.1003], ["N", "2i", 0.4948, 0.486, 0.784], ["H", "2i", 0.0542, 0.4421, 0.1684], ["H", "2i", 0.0491, 0.5007, 0.6078], ["H", "2i", 0.0703, 0.661, 0.0079], ["H", "2i", 0.0881, 0.0139, 0.7191], ["H", "2i", 0.3826, 0.4125, 0.9549], ["H", "2i", 0.3937, 0.4663, 0.3931], ["H", "2i", 0.4204, 0.126, 0.9106], ["H", "2i", 0.4541, 0.9595, 0.3001], ["I", "2i", 0.1602, 0.199, 0.4583], ["I", "2i", 0.3315, 0.7688, 0.552]], "relaxed_in": "r²SCAN+rVV10", "starting_structure": "a measured one from the Crystallography Open Database"}, "ground_state": {"method": "r²SCAN+rVV10", "program": "dft", "energy_above_hull_meV_per_atom": 332, "magnetic_order": "none"}, "notes_on_the_results": {"notes": ["Holes, whose edge lies at the zone-boundary point k = (0, 0.5, −0.5): 36.5 mₑ at 4° from [011], 89 at 20° from the normal to the bc plane and 310 at 16° from [1−11], with a harmonic mean of 72. Within the layers the mass runs from 36.6 mₑ at 4° from [011] to 98 at 2° from a, with a harmonic mean of 53, or 42.3 with the heavier counted as 50. Their density-of-states mass, with all bands and valleys, is 16.3 mₑ. At the edge's own wavevector, the next band lies 0.23 eV lower. Among the states within 0.1 eV of the edge, that vertical distance falls to about 0.18 eV.", "HSE06 puts the valence top at Γ, so the holes' masses may differ from these.", "The gap of these bands, 1.85 eV, is well under HSE06's with spin–orbit coupling, 3.12, but HSE06 can overstate the gaps of such compounds, so either may be the nearer.", "The remaining notes are on the crystal's structure and ground state.", "Its volume ends 10% smaller and its cell's a ends 6% shorter than in the measured structure from which it began. The calculation leaves out thermal and zero-point expansion.", "An atom of Fe has a shortest bond of 1.91 Å, against 2.17 in the starting structure. So it may have ended in a lower spin state than the real crystal's, and then the structure, moments and gap aren't the real one's."], "on_the_method": {"known_error": "We have no test on bands as narrow as its holes', whose masses depend strongly on the functional, and whose real carriers often hop as small polarons."}}, "run_times": {"this_property": ["r²SCAN+rVV10 single point with band energies, 6 runs (55 atoms, 18 k-points): from 11 s (bands at 1 k-point) to 90 s (bands at 320 k-points) on 16 vCPUs (AMD EPYC), summing to 5.5 min.", "BoltzTraP2, band interpolation and Boltzmann transport (55 atoms, 7 bands, 561 irreducible k-points): 6 s on 4 vCPUs (AMD EPYC).", "Together these used 88 vCPU-minutes."]}}